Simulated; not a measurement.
{"formula": "Pd5AuAs", "space_group": "P4/mmm", "property": "optical response and colour of a metal", "method": {"name": "r²SCAN", "program": "dft", "known_error": "In our tests on 21 metals, its reflectance near 633 nm missed the measured one by 4 percentage points in the median, but by 19 to 28 in copper, TiN and AuAl₂, and in an earlier test by 38 in VN."}, "notes": ["The spectrum is that of independent particles, without local fields or spin–orbit coupling. The free electrons' damping isn't calculated, but taken as 0.1 eV. The transitions between bands are smeared by 0.1 eV, and their lifetimes, which would smooth peaks and dips, are left out.", "A reflectance is a flat surface's at normal incidence, and the colour is that of its mirror reflection in daylight. They and ε are means over polarisations. The film is free-standing and has that mean ε, and the sunlight is AM1.5G. The sphere is far smaller than the wavelength, and a value for a range is a mean over photon energy.", "The lowest plasmon is taken as the first energy at which ε₁ rises through zero with an ε₂ under 2, or under 5 if that zero is sharp."], "caution": "The crystal's structure or ground state is in some doubt; see the notes after the results.", "values": {"unscreened_plasma_energy_of_free_electrons_eV": 4.07, "least_unscreened_plasma_energy_over_polarisations_eV": 3.86, "polarisation_of_plasmon_and_onset": "none, as they are those of the mean ε", "lowest_plasmon_eV": null, "interband_onset_eV": null, "reflectance_percent": {"450 nm": 52, "550 nm": 55, "633 nm": 58, "650 nm": 58}, "permittivity_at_633_nm": {"ε1": -4.7, "ε2": 18}, "interband_ε2": {"0.5 eV": 48, "0.75 eV": 80, "1 eV": 56, "1.25 eV": 28, "1.5 eV": 22, "2 eV": 17, "3 eV": 13, "5 eV": 5.6}, "plasmonic_quality_−ε1/ε2_at_633_nm": 0.26, "colour_CIELAB": {"L*": 79, "a*": 1, "b*": 3, "C*": 3}, "sunlight_absorbed_by_an_opaque_piece_percent": 38, "daylight_through_a_10_nm_film_percent": 27, "width_of_hyperbolic_range_eV": 0.0, "absorption_of_a_small_sphere_in_water_um2_per_um3": {"400 to 700 nm": 17, "700 to 1350 nm": 5.0}, "mean_interband_ε2_from_800_to_2500_nm": 48}, "structure": {"cell": {"a": 3.993, "c": 7.03}, "sites": [["Pd", "1a", 0, 0, 0], ["Pd", "4i", 0, 0.5, 0.2906], ["Au", "1c", 0.5, 0.5, 0], ["As", "1d", 0.5, 0.5, 0.5]], "relaxed_in": "r²SCAN", "starting_structure": "a calculated one from the Alexandria database"}, "ground_state": {"method": "r²SCAN", "program": "dft", "energy_above_hull_meV_per_atom": 15, "magnetic_order": "none"}, "notes_on_the_results": {"notes": ["The free electrons' plasma energy is 4.07 eV (4.2 across c and 3.9 along c). The mean ε₁ first rises through zero at 0.55 eV, but with an ε₂ of 59 that is too damped to count as a plasmon. The mean ε has no plasmon up to 24 eV.", "Up to 8 eV, the mean ε₂ of the transitions between bands has a local peak of 82 at 0.8 eV. It is already over 1 at 0.3 eV, the lowest energy that is looked at, so no onset is given.", "At 633 nm, by axis, ε is −7.9 + 19i across c and 1.9 + 16i along c. Depending on the polarisation, it reflects 62% across c and 48% along c, a contrast of 14 points.", "The absorption of a small sphere of it in water has no strong, clear peak between 0.5 and 5 eV, but rises to 85 μm² per μm³ by 5 eV. The sphere's plasmon needs ε₁ near −3.5 and a small ε₂.", "From 1.80 eV to 2.59 eV, ε₁ is negative for one polarisation and positive for another, and that is the widest of several such stretches. But to count as hyperbolic it has to be larger in size than ε₂ in both, and no such range is 0.05 eV wide. Within that stretch it comes nearest at 2.08 eV, where ε is −6.8 + 17i across c and 2.9 + 17i along c.", "The remaining notes are on the crystal's structure and ground state.", "The crystal lies 15 meV per atom above another structure of this formula, one built by analogy with a form of Pd₅CuAs, in space group P4/mmm too but with its atoms arranged differently."]}, "run_times": {"this_property": ["r²SCAN single point with independent-particle optics (7 atoms, 512 k-points, 123 bands, k·p interpolation between the k-points): 1.9 min on 4 vCPUs (Intel Xeon)."]}}